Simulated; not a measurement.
{"formula": "YbRhIn", "space_group": "Pnma", "property": "plasma frequency and Fermi velocity", "method": {"name": "r²SCAN", "program": "The DFT code and BoltzTraP2 26.3.1", "known_error": "In our tests on 28 metals, its plasma frequencies missed the measured ones by 13% in the median and were mostly too high, most of all in the magnets Fe and FeSn, at 1.7 and 2.6 times the measured."}, "notes": ["BoltzTraP2 interpolated the bands from 924 irreducible k-points. The sums over the Fermi surface are at 300 K, without spin–orbit coupling. The plasma frequency is Drude's, unscreened. All electrons are taken to have one mean free path λ, which isn't calculated. Correlations that make electrons heavier are left out.", "The remaining notes are on the crystal's structure and ground state.", "r²SCAN binds trivalent Yb too weakly, by about 0.6 eV for each Yb atom beyond its usual error, and divalent YbCl₂ by 0.4, in our tests against measurement. It also puts Yb's filled 4f levels too high, which narrows the gap of a compound of divalent Yb or closes it."], "caution": "The crystal's structure or ground state is in some doubt; see the notes after the results.", "structure": {"cell": {"a": 7.108, "b": 4.236, "c": 8.371}, "sites": [["Yb", "4c", 0.0309, 0.25, 0.1762], ["Rh", "4c", 0.2623, 0.25, 0.8724], ["In", "4c", 0.147, 0.25, 0.563]], "relaxed_in": "r²SCAN", "starting_structure": "a measured one from the Crystallography Open Database"}, "values": {"plasma_frequency_eV": 3.13, "rms_fermi_velocity_1e5_m_per_s": 2.92, "resistivity_times_mean_free_path_1e-16_ohm_m2": 15.8, "lowest_plasma_frequency_eV": 2.79, "highest_plasma_frequency_eV": 3.55, "resistivity_times_mean_free_path_along_best_axis_1e-16_ohm_m2": 12.1, "resistivity_times_mean_free_path_along_worst_axis_1e-16_ohm_m2": 19.6}, "ground_state": {"method": "r²SCAN", "program": "dft", "energy_above_hull_meV_per_atom": 0, "magnetic_order": "none"}, "notes_on_the_results": {"notes": ["The plasma frequency is 3.55 eV along b, 3.01 along a and 2.79 along c, with a root mean square of 3.13. On their own k-mesh, these sums have 0.93 states per eV and atom at the Fermi level.", "The resistivity times λ is 12.1 × 10⁻¹⁶ Ω m² along b, 17.9 along a and 19.6 along c, with a harmonic mean of 15.8.", "The remaining notes are on the crystal's structure and ground state.", "Learned potentials relaxed some other structures of this formula and put them higher, and DFT didn't calculate them, so one may still be lower.", "Spin–orbit coupling takes the ground state's density of states at the Fermi level from 0.96 to 2.04 per eV per atom. So large a change may come from a sharp peak, and is then unreliable."]}, "run_times": {"this_property": ["r²SCAN single point with band energies, 8 runs (12 atoms, 200 k-points): from 12 s (bands at 69 k-points) to 33 s (bands at 462 k-points) on 16 vCPUs (AMD EPYC), summing to 3.4 min.", "BoltzTraP2, band interpolation and Boltzmann transport, 4 runs (12 atoms, 34 bands): from 10 s (69 irreducible k-points) to 16 s (924 irreducible k-points) on 4 vCPUs (Intel Xeon), summing to 49 s.", "Together these used 57 vCPU-minutes."]}}